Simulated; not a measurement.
{"property": "hyperfine couplings of a paramagnetic defect, as ESR and ENDOR would see them", "host": "wurtzite GaN", "formula": "GaN", "defect": "Ca on a site of Ga next to Li on a site of Ga", "symbol": "Ca_Ga–Li_Ga", "charge": -2, "spin_S": "1/2", "method": "Every coupling is calculated by DFT, and not measured, in the plane-wave PAW program VASP 6.6.1 (a patched build), with the tensors as in Szász, Hornos, Marsman and Gali (Phys. Rev. B 88, 075202). Each is under its method's name: the screened hybrid HSE06; DD-PBE0, an unscreened hybrid with a share of 1/ε∞ = 0.184 of exact exchange (with ε∞ from r²SCAN in our DFT code); the meta-GGA r²SCAN; or the GGA PBEsol. With less exact exchange a trapped carrier tends to spread further. The cell has 156 sites, on r²SCAN's lattice from our DFT code, with the Γ point alone, a cutoff of 435 eV and the PAW files Ca_sv_GW, Ga_d_GW, Li_sv_GW and N. The starting structure and the spin came from an earlier search over sites, shapes and spins, in r²SCAN and HSE06 in our DFT code. HSE06 relaxed it at that spin, aiming at forces under 0.05 eV/Å. Each method was then made self-consistent at that one structure and spin, from HSE06's orbitals. To show the one k-point's error, which is probably smaller in the hybrids, PBEsol was also run on a 2×2×2 Monkhorst–Pack mesh. The contact term includes VASP's perturbative term for the core's polarisation at N, which VASP finds with a GGA's potential in every method. It leaves out the frozen core's polarisation at Ca and Ga. The calculation is scalar-relativistic, with no spin–orbit coupling, and so has no g shift and no orbital term. It has no vibrations either. Nuclear spins, moments and abundances are from EasySpin's table, after Stone (IAEA INDC(NDS)-0658 and 0650).", "lab_check": "For nuclei other than transition-metal guests' own, the method passed its check against 73 measured couplings of 45 centres: HSE06's median error in a coupling's size was 7%, with 65 within 30%. DD-PBE0's was 7%, r²SCAN's 10% and PBEsol's 19%. HSE06's median error in 16 measured quadrupole couplings' sizes was 8%, and 58 of 71 centres had the point group of their source's model. Signs weren't checked, and many of the measured values were read from abstracts or from others' tables. Another 8 measured centres have no finished calculation.", "known_error": "In tests in HSE06 on a few centres, the largest coupling of the atom with the most spin changed by up to 7% in a cell twice as large (5 centres, in SiC, AlN, Si₃N₄ and HfO₂), by up to 3% with a higher cutoff and finer grids (9 centres), and by under 1% when relaxed further (10). In the first two of those tests, weaker couplings changed by up to 11% and 6%. All of those were at the Γ point. For five more centres in smaller cells of InGaZnO₄, In₂O₃ and ZnO, three of them at a mean-value point, the higher cutoff and finer grids changed none by over 4%. In narrower gaps the spin reaches further, and the errors are larger: for Se⁺ in Si, in PBEsol, 512 sites on a mesh changed the nearest Si's coupling by about 20%, and a weaker one by over a factor of two. Each PAW file was tested on a few small radicals or free ions, against all-electron X2C in PySCF in the same functional, with the coupling's operator by our own code. Each isotope below has VASP's error in a for the worst test with s-like spin, and for the worst with pure p or d spin, whose a comes from polarisation alone, where there was such a test. Those errors are percentages of the all-electron HSE06 value, and a positive one lies on the side away from zero. With p or d spin, much of r²SCAN's and PBEsol's difference from HSE06 in a is this error in the core's treatment, so b and the atoms' spins compare the functionals more fairly. The field gradients weren't tested in that way. Quadrupole couplings of B, Zn, Ga, Ge and In may be somewhat off. Searching 61 defects again, with three times the random moves, found a lower state at 7 of their 183 stable charges (4%).", "definitions": "Couplings are for H = S·A·I, with the state's whole spin S, and include the sign of the isotope's magnetic moment. The isotropic part a is the contact term. The axial part b is half of the dipolar principal value of largest size, so an axial tensor has a + 2b along its axis and a − b across it. At g = 2, 28.0 MHz splits a line by 1 mT. Vzz is the electric field gradient's principal value of largest size, and η is |Vxx − Vyy|/|Vzz|. In the methods other than HSE06, b and Vzz are from the principal values whose axes lie nearest to HSE06's. An atom's spin is the net spin, in electrons, of all the space that is nearer to it than to any other atom, so a vacancy's is shared among its neighbours. The parts by angular momentum are those within its PAW sphere, which misses much of a diffuse orbital and can take in some of a neighbour's. Places are in Å from the defect's middle. They and the axes are in the Cartesian frame of the primitive cell below. A small v is a vacancy.", "notes": ["The quadrupole coupling of Li may be somewhat too large. "], "structure_in_HSE06": {"in_words": "One Li lies on a 4-fold site of Ga, with 4 N at 1.99 to 2.07 Å. One Ca lies on a 4-fold site of Ga, with 5 N at 2.19 to 2.93 Å. Those two atoms are 3.05 Å apart.", "atoms_as_element_x_y_z_spin": ["Li 0.76 -0.44 -1.24 0.00", "Ca -0.76 0.44 1.24 0.04", "N 0.75 -2.36 -1.77 0.02", "N 2.43 0.54 -1.77 0.02", "N -0.94 0.55 -1.68 0.00", "N 1.10 -0.63 0.79 0.82", "N -2.68 -0.56 0.77 0.01", "N -0.85 2.60 0.77 0.01", "N -0.84 0.48 3.55 0.00"]}, "spin_on_all_atoms_by_element": {"HSE06": {"Ca": 0.04, "Ga": -0.01, "Li": 0.0, "N": 0.96}, "DD-PBE0": {"Ca": 0.04, "Ga": -0.01, "Li": 0.0, "N": 0.96}, "r²SCAN": {"Ca": 0.04, "Ga": -0.01, "Li": 0.0, "N": 0.97}, "PBEsol": {"Ca": 0.04, "Ga": 0.0, "Li": 0.0, "N": 0.95}, "PBEsol on the mesh": {"Ca": 0.04, "Ga": 0.0, "Li": 0.0, "N": 0.95}}, "isotopes": {"⁴³Ca": {"I": "7/2", "γ/2π_MHz/T": -2.869, "Q_barn": -0.0408, "natural_abundance_percent": 0.135, "tests_on_radicals": {"with s-like spin": {"all_electron_a_in_HSE06_MHz": -299, "VASP's_error_percent": {"HSE06": 2, "r²SCAN": 3, "PBEsol": 3}}, "VASP's_error_in_b_in_HSE06_percent": -3}}, "⁷Li": {"I": "3/2", "γ/2π_MHz/T": 16.548, "Q_barn": -0.04, "natural_abundance_percent": 92.41, "tests_on_radicals": {"with s-like spin": {"all_electron_a_in_HSE06_MHz": 385, "VASP's_error_percent": {"HSE06": -5, "r²SCAN": -7, "PBEsol": -4}}}}, "⁶⁹Ga": {"I": "3/2", "γ/2π_MHz/T": 10.248, "Q_barn": 0.171, "natural_abundance_percent": 60.108, "tests_on_radicals": {"with s-like spin": {"all_electron_a_in_HSE06_MHz": 1783, "VASP's_error_percent": {"HSE06": -1, "r²SCAN": -3, "PBEsol": 0}}, "with pure p spin": {"all_electron_a_in_HSE06_MHz": -310, "VASP's_error_percent": {"HSE06": 22, "r²SCAN": 31, "PBEsol": 5}}, "VASP's_error_in_b_in_HSE06_percent": -2}}, "¹⁴N": {"I": "1", "γ/2π_MHz/T": 3.078, "Q_barn": 0.02044, "natural_abundance_percent": 99.632, "tests_on_radicals": {"with s-like spin": {"all_electron_a_in_HSE06_MHz": 127, "VASP's_error_percent": {"HSE06": 2, "r²SCAN": 13, "PBEsol": 5}}, "with pure p spin": {"all_electron_a_in_HSE06_MHz": 26.2, "VASP's_error_percent": {"HSE06": 6, "r²SCAN": 67, "PBEsol": 22}}, "VASP's_error_in_b_in_HSE06_percent": 3}}}, "about_the_shells": "No symmetry was imposed on the runs. The approximate point group has those of the crystal's operations that keep the nearby atoms within 0.07 Å (0.2 Å in a flexible network, if its bonds match), and the main spins and their couplings within 15%, in HSE06 or on a mesh if one was run. Spins and tensors are averaged over it, since the supercell and its k-point often have less symmetry than the defect. Where they split like nuclei by more than that, the group found is too low. A shell is the nuclei of one element that lie about as far from the defect's middle and whose principal values match within about 5% of the largest, by symmetry or by chance. Its values are their mean, and its place, neighbours and axis are those of one of them. Only the defect's own atoms, those with the most spin and the most strongly coupled are given, and none that lies nearly as close to the defect's image in the next cell. The values are for one frozen structure, whose spin can be gathered on fewer atoms than ESR finds. A real centre that hops or tunnels between like distortions shows their average, and one on another of the host's sites may differ.", "approximate_point_group": "Cs", "shells": [{"nucleus": "⁴³Ca", "count": 1, "role": "the defect's own", "place_Å": "-0.76 0.44 1.24", "from_the_nearest_atom_with_the_most_spin_Å": 2.19, "neighbours": "5 N at 2.19 to 2.93 Å", "spin_on_each_atom": {"HSE06": 0.043, "DD-PBE0": 0.043, "r²SCAN": 0.042, "PBEsol": 0.038, "PBEsol on the mesh": 0.038}, "spin_in_its_sphere_in_HSE06": {"s": 0.009, "p": 0.011, "d": 0.028}, "isotropic_a_MHz": {"HSE06": -25.4, "DD-PBE0": -21.8, "r²SCAN": -20.2, "PBEsol": -5.94, "PBEsol on the mesh": -6.24}, "axial_b_MHz": {"HSE06": -6.8, "DD-PBE0": -6.81, "r²SCAN": -6.79, "PBEsol": -6.37, "PBEsol on the mesh": -6.46}, "principal_values_in_HSE06_MHz": [-39.0, -18.7, -18.5], "axis_of_b_in_HSE06": "0.87 -0.50 -0.04", "quadrupole_coupling_eQVzz/h_MHz": {"HSE06": 1.93, "DD-PBE0": 1.91, "r²SCAN": 1.8, "PBEsol": 1.69, "PBEsol on the mesh": 1.71}, "η_in_HSE06": 0.56}, {"nucleus": "⁷Li", "count": 1, "role": "the defect's own", "place_Å": "0.76 -0.44 -1.24", "from_the_nearest_atom_with_the_most_spin_Å": 2.07, "neighbours": "4 N at 1.99 to 2.07 Å", "spin_on_each_atom": {"HSE06": 0.003, "DD-PBE0": 0.003, "r²SCAN": 0.001, "PBEsol": 0.004, "PBEsol on the mesh": 0.004}, "isotropic_a_MHz": {"HSE06": -3.34, "DD-PBE0": -3.57, "PBEsol": -3.56, "PBEsol on the mesh": -3.69}, "axial_b_MHz": {"HSE06": 2.68, "DD-PBE0": 2.57, "r²SCAN": 2.4, "PBEsol": 1.74, "PBEsol on the mesh": 1.77}, "principal_values_in_HSE06_MHz": [-6.1, -5.94, 2.02], "axis_of_b_in_HSE06": "0.26 -0.15 0.95", "quadrupole_coupling_eQVzz/h_MHz": {"HSE06": -0.18, "DD-PBE0": -0.17, "r²SCAN": -0.17, "PBEsol": -0.14, "PBEsol on the mesh": -0.14}}, {"nucleus": "⁶⁹Ga", "count": 2, "place_Å": "2.45 0.50 1.51", "from_the_nearest_atom_with_the_most_spin_Å": 1.9, "neighbours": "4 N at 1.90 to 1.96 Å", "spin_on_each_atom": {"HSE06": -0.005, "DD-PBE0": -0.004, "r²SCAN": -0.007, "PBEsol": -0.002, "PBEsol on the mesh": -0.002}, "spin_in_its_sphere_in_HSE06": {"s": -0.006, "p": -0.013, "d": 0.01}, "isotropic_a_MHz": {"HSE06": -105, "DD-PBE0": -99.9, "r²SCAN": -104, "PBEsol": -81.7, "PBEsol on the mesh": -80.9}, "axial_b_MHz": {"HSE06": -1.4, "DD-PBE0": -1.42, "r²SCAN": -1.72, "PBEsol": -1.81, "PBEsol on the mesh": -1.77}, "principal_values_in_HSE06_MHz": [-108, -105, -102], "quadrupole_coupling_eQVzz/h_MHz": {"HSE06": -10.2, "DD-PBE0": -10.3, "r²SCAN": -10.2, "PBEsol": -11.0, "PBEsol on the mesh": -11.0}, "η_in_HSE06": 0.52}, {"nucleus": "¹⁴N", "count": 1, "role": "the one with the most spin in HSE06", "place_Å": "1.10 -0.63 0.79", "neighbours": "2 Ga at 1.90 Å, 1 Li at 2.07 Å and 1 Ca at 2.19 Å", "spin_on_each_atom": {"HSE06": 0.822, "DD-PBE0": 0.796, "r²SCAN": 0.773, "PBEsol": 0.614, "PBEsol on the mesh": 0.621}, "spin_in_its_sphere_in_HSE06": {"s": 0.02, "p": 0.538}, "isotropic_a_MHz": {"HSE06": 28.4, "DD-PBE0": 26.2, "r²SCAN": 51.2, "PBEsol": 19.6, "PBEsol on the mesh": 19.7}, "core's_part_of_a_in_HSE06_MHz": -38.0, "axial_b_MHz": {"HSE06": 37.8, "DD-PBE0": 36.9, "r²SCAN": 36.3, "PBEsol": 28.0, "PBEsol on the mesh": 28.3}, "principal_values_in_HSE06_MHz": [104, -9.43, -9.42], "axis_of_b_in_HSE06": "0.71 -0.41 -0.57", "quadrupole_coupling_eQVzz/h_MHz": {"HSE06": 4.94, "DD-PBE0": 4.75, "r²SCAN": 4.46, "PBEsol": 3.07, "PBEsol on the mesh": 3.12}, "η_in_HSE06": 0.6}, {"nucleus": "¹⁴N", "count": 2, "place_Å": "4.00 -0.44 0.85", "from_the_nearest_atom_with_the_most_spin_Å": 2.91, "neighbours": "4 Ga at 1.93 to 1.97 Å", "spin_on_each_atom": {"HSE06": 0.03, "DD-PBE0": 0.032, "r²SCAN": 0.034, "PBEsol": 0.037, "PBEsol on the mesh": 0.036}, "spin_in_its_sphere_in_HSE06": {"s": 0.002, "p": 0.022}, "isotropic_a_MHz": {"HSE06": 3.47, "DD-PBE0": 3.11, "r²SCAN": 3.8, "PBEsol": 2.09, "PBEsol on the mesh": 2.11}, "core's_part_of_a_in_HSE06_MHz": -1.62, "axial_b_MHz": {"HSE06": 1.78, "DD-PBE0": 1.88, "r²SCAN": 2.01, "PBEsol": 2.04, "PBEsol on the mesh": 1.97}, "principal_values_in_HSE06_MHz": [7.03, 1.7, 1.68], "axis_of_b_in_HSE06": "0.99 -0.09 -0.05", "quadrupole_coupling_eQVzz/h_MHz": {"HSE06": 0.26, "DD-PBE0": 0.25, "r²SCAN": 0.26, "PBEsol": 0.26, "PBEsol on the mesh": 0.25}, "η_in_HSE06": 0.58}, {"nucleus": "⁶⁹Ga", "count": 1, "place_Å": "3.94 -2.27 1.48", "from_the_nearest_atom_with_the_most_spin_Å": 3.35, "neighbours": "4 N at 1.94 to 1.96 Å", "spin_on_each_atom": {"HSE06": -0.001, "DD-PBE0": -0.001, "r²SCAN": -0.002, "PBEsol": -0.001, "PBEsol on the mesh": -0.001}, "spin_in_its_sphere_in_HSE06": {"p": -0.001}, "isotropic_a_MHz": {"HSE06": -6.04, "DD-PBE0": -6.2, "r²SCAN": -7.43, "PBEsol": -8.18, "PBEsol on the mesh": -7.75}, "axial_b_MHz": {"HSE06": 0.48, "DD-PBE0": 0.48, "r²SCAN": 0.51, "PBEsol": 0.47, "PBEsol on the mesh": 0.46}, "principal_values_in_HSE06_MHz": [-6.72, -6.33, -5.07], "axis_of_b_in_HSE06": "0.84 -0.49 0.24", "quadrupole_coupling_eQVzz/h_MHz": {"HSE06": 5.03, "DD-PBE0": 4.99, "r²SCAN": 4.92, "PBEsol": 4.73, "PBEsol on the mesh": 4.84}, "η_in_HSE06": 0.77}, {"nucleus": "⁶⁹Ga", "count": 2, "place_Å": "2.35 -5.06 1.49", "from_the_nearest_atom_with_the_most_spin_Å": 4.65, "neighbours": "4 N at 1.92 to 1.96 Å", "spin_on_each_atom": {"HSE06": 0.002, "DD-PBE0": 0.002, "r²SCAN": 0.002, "PBEsol": 0.003, "PBEsol on the mesh": 0.003}, "spin_in_its_sphere_in_HSE06": {"p": 0.002, "d": 0.001}, "isotropic_a_MHz": {"HSE06": 2.34, "DD-PBE0": 2.2, "r²SCAN": 1.66, "PBEsol": 1.05, "PBEsol on the mesh": 0.35}, "axial_b_MHz": {"HSE06": 1.7, "DD-PBE0": 1.8, "r²SCAN": 1.91, "PBEsol": 1.9, "PBEsol on the mesh": 1.98}, "principal_values_in_HSE06_MHz": [5.74, 0.67, 0.59], "axis_of_b_in_HSE06": "0.05 0.94 -0.33", "quadrupole_coupling_eQVzz/h_MHz": {"HSE06": 4.82, "DD-PBE0": 4.77, "r²SCAN": 4.73, "PBEsol": 4.78, "PBEsol on the mesh": 4.87}, "η_in_HSE06": 0.06}, {"nucleus": "¹⁴N", "count": 2, "place_Å": "2.43 0.54 -1.77", "from_the_nearest_atom_with_the_most_spin_Å": 3.11, "neighbours": "3 Ga at 1.88 to 1.89 Å and 1 Li at 2.00 Å", "spin_on_each_atom": {"HSE06": 0.019, "DD-PBE0": 0.024, "r²SCAN": 0.029, "PBEsol": 0.054, "PBEsol on the mesh": 0.053}, "spin_in_its_sphere_in_HSE06": {"s": 0.001, "p": 0.015}, "isotropic_a_MHz": {"HSE06": 2.44, "DD-PBE0": 2.56, "r²SCAN": 3.45, "PBEsol": 3.46, "PBEsol on the mesh": 3.47}, "core's_part_of_a_in_HSE06_MHz": -1.0, "axial_b_MHz": {"HSE06": 1.17, "DD-PBE0": 1.38, "r²SCAN": 1.65, "PBEsol": 2.68, "PBEsol on the mesh": 2.65}, "principal_values_in_HSE06_MHz": [4.79, 1.29, 1.25], "axis_of_b_in_HSE06": "-0.54 -0.49 0.68", "quadrupole_coupling_eQVzz/h_MHz": {"HSE06": -2.15, "DD-PBE0": -2.12, "r²SCAN": -2.08, "PBEsol": -1.82, "PBEsol on the mesh": -1.83}, "η_in_HSE06": 0.08}], "agreement_between_methods": {"about": "Each is against HSE06. The overlap is 1 − Σ|s − s′|/Σ(|s| + |s′|) over all atoms, and is 1 where their spins are the same. The counts and the mean are over the shells above that have a principal value of 5 MHz or more in HSE06, and the mean is of the changes' sizes, in the principal value whose axis lies nearest to that of HSE06's largest.", "DD-PBE0": {"overlap_of_the_atoms'_spins": 0.97, "shells_with_the_same_sign_of_a": "7 of 7", "same_strongest_shell": true, "mean_change_in_the_largest_principal_value_percent": 4}, "r²SCAN": {"overlap_of_the_atoms'_spins": 0.94, "shells_with_the_same_sign_of_a": "6 of 6", "same_strongest_shell": false, "mean_change_in_the_largest_principal_value_percent": 12}, "PBEsol": {"overlap_of_the_atoms'_spins": 0.79, "shells_with_the_same_sign_of_a": "7 of 7", "same_strongest_shell": true, "mean_change_in_the_largest_principal_value_percent": 25}}, "host_crystal": {"space_group": "P6_3mc", "primitive_cell_Å": ["3.1839 0.0000 0.0000", "-1.5920 2.7574 0.0000", "0.0000 0.0000 5.1846"], "supercell_matrix": [[3, -1, 1], [-2, -3, 2], [1, -2, -2]], "nearest_image_Å": 12.6}, "run_times": ["a rough start in PBEsol or PBEsol+U, an HSE06 relaxation, and the couplings in HSE06 and then in the three other methods, and in PBEsol on a mesh, in VASP (156 atoms): 5,636 s on 32 vCPUs (AMD EPYC)."]}